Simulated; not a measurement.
{"formula": "CaPdIn", "space_group": "Pnma", "property": "dilute substitutional solute", "of": {"solute": "Si"}, "method": {"name": "r²SCAN supercell, relaxed in a fixed cell and corrected for its strain", "program": "dft", "known_error": "In pure non-magnetic metals, plain r²SCAN missed 22 measured heats of solution by 0.13 eV on average and up to 0.5, 32 changes of volume by 0.6 Å³ and up to 3.8, with transition metals' the worst, and 18 bindings with a vacancy by 0.07 eV and up to 0.2, and all three heats at saturation were 0.3 to 0.7 eV too high; no compound was checked."}, "notes": ["One atom of Si took the place of one of In or Pd or Ca in a supercell of 48 atoms that repeats every 11.2 Å, and the atoms were relaxed in the fixed cell. Each of three unlike sites was calculated."], "values": {"replaces": "In", "heat_of_solution_from_its_element_eV": -0.54, "chemical_potential_of_the_replaced_atom_for_that_heat_from_its_element_eV": -0.78, "heat_of_solution_at_saturation_eV": 0.44, "change_of_volume_Å3_per_solute_atom": -10.2}, "structure": {"cell": {"a": 7.318, "b": 4.395, "c": 8.444}, "sites": [["Ca", "4c", 0.0323, 0.25, 0.1786], ["Pd", "4c", 0.2697, 0.25, 0.8736], ["In", "4c", 0.1469, 0.25, 0.5623]], "relaxed_in": "r²SCAN", "starting_structure": "a calculated one from the Materials Project"}, "ground_state": {"method": "r²SCAN", "program": "dft", "energy_above_hull_meV_per_atom": 0, "magnetic_order": "none"}, "notes_on_the_results": {"notes": ["Its heat of solution on In is −0.54 eV, counted from Si (space group Fd-3m), so dissolving it gives off heat. That is for the growth of the host that favours the solute most, with a chemical potential, counted from the element at 0 K, of −0.78 eV for In, in equilibrium with solid Ca₂Pd₂In from the Materials Project. The heat would be −0.23 eV on Pd and 1.04 eV on Ca, in the growth that favours each. So those differences needn't be site preferences. The Si prefers the site of In to that of Pd by 0.31 eV where the host is grown poorest in In or Pd, and the site of In to that of Pd by 0.50 eV where it is poorest in Ca. At saturation the heat on In is 0.44 eV, with chemical potentials, counted from the elements at 0 K, of −0.75 eV for Si and −0.55 eV for In, in equilibrium with solid CaPdIn₂ from the Materials Project and solid Ca₄Pd₄Si₃ from the Materials Project. The higher the heat at saturation, the less dissolves.", "With the Si on In, relaxing moves the nearest atoms: 4 Pd by 0.26 Å inwards on average; 2 In by 0.03 Å outwards. The Si stays on the site, and as nearest neighbours has 4 Pd at 2.53 Å and 2 In at 3.28 Å. By the cell's stress and the host's bulk modulus, each atom of Si would shrink the crystal by 10.2 Å³, or 45% of a mean atom's volume. For the fixed cell's strain, 0.01 eV has been taken off its energy there. This state has no moments, and no run started with one on the solute.", "On Pd the Si would change the volume by +2.1 Å³, and has 4 In at 2.78 to 2.86 Å and 5 Ca at 3.12 to 3.17 Å. On Ca it would change the volume by −10.7 Å³, and has 5 Pd at 2.44 to 2.56 Å, 6 In at 3.11 to 3.83 Å and 3 Ca at 3.41 to 3.67 Å.", "No site between the atoms was calculated. Each cell was relaxed again after the Si had been pushed 0.3 Å off its place, so that no symmetry could hold it. That gained no more than 0.02 eV. A lower form may still have been missed. Zero-point motion and the entropy of vibrations are left out."]}, "run_times": {"this_property": ["Choice of a supercell: 2 s on 16 vCPUs (AMD EPYC).", "r²SCAN single point, 9 runs: from 18 s (12 atoms, 512 k-points) to 3.1 min (48 atoms, 128 k-points) on 16 vCPUs (AMD EPYC), summing to 12 min.", "r²SCAN relaxation in a fixed cell, 9 runs (48 atoms, 16 k-points): from 39 s (4 steps) to 85 s (9 steps) on 16 vCPUs (AMD EPYC), summing to 8.8 min.", "Together these used 5.5 vCPU-hours.", "Its runs, timed or not, include those on the perfect crystal, but not any shared ones behind its elements' energies and its competing phases."]}}